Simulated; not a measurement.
{"formula": "VCrRuAl", "space_group": "F-43m", "property": "orbital make-up of the electronic states", "method": {"name": "r²SCAN, with Löwdin's projections of the states", "program": "our DFT code", "known_error": "In our tests on 61 crystals, our DFT code and VASP agreed within 0.05 eV on a centre and 1 point on a share nine times in ten, but another choice of orbitals often changes a share by 10 to 60% of itself, and typically moves a centre by 0.1 eV, or by 0.3 for an early metal's d and 0.7 for a metal's p."}, "notes": ["Our DFT code projects the states on free atoms' orbitals, made orthogonal by Löwdin's method, and our own script averages over energy, so counts and shares are approximate.", "A shell's centre is the mean energy of the middle 80% of its filled states, over all its element's atoms, and its marks are the means around their 10% and 90% points. Its count includes its share of the bonds, so a formally empty shell has one too.", "Energies are from the Fermi level, and states are counted down to −12 eV, or −17 for V 3d, Cr 3d and Al 3p. A shell may have gaps between its marks, so its centre is a mean and needn't be a level. Weight in a distant band can pull a mark far out, and the centre too.", "Densities of states are of both spins, and are converged to about 5%, except beside narrow peaks and in dips. Those at the Fermi level are averaged over about 0.1 eV, so beside a steep edge they take in its tail.", "The rest of the states lies in shells that aren't named, such as most elements' outer s, or in no orbital, as between the atoms. Most metals' empty p shells aren't projected on, so their neighbours' counts and shares take in part of that weight.", "The remaining notes are on the crystal's structure and ground state.", "r²SCAN puts the magnetic metals Cr, Fe and Co too low in energy beside many of their compounds, so one that has been made can seem unstable, most of all where that element is among its competing phases.", "r²SCAN can give a metal moments that are too large, or that the real one lacks, and can choose the wrong order."], "values": {"filled_shells": {"V 3d": {"electrons_per_atom": 3.8, "centre_eV": -2.34, "lower_mark_eV": -4.5, "upper_mark_eV": -0.6}, "Cr 3d": {"electrons_per_atom": 5.1, "centre_eV": -2.41, "lower_mark_eV": -4.4, "upper_mark_eV": -1.1}, "Ru 4d": {"electrons_per_atom": 7.4, "centre_eV": -3.1, "lower_mark_eV": -4.9, "upper_mark_eV": -1.5}, "Al 3p": {"electrons_per_atom": 2.4, "centre_eV": -3.52, "lower_mark_eV": -5.7, "upper_mark_eV": -1.2}}, "states_at_the_fermi_level_per_eV_per_atom": 0.54, "mean_states_per_eV_per_atom_in_ranges_from_the_fermi_level": {"−1.5 to 0 eV": 0.56, "−0.3 to 0 eV": 0.43, "0 to 0.3 eV": 0.49, "0 to 1.5 eV": 1.01}, "shares_at_the_fermi_level_percent": {"Cr 3d": 34, "V 3d": 30, "Ru 4d": 21, "Al 3p": 5, "the rest": 10}, "states_at_the_fermi_level_per_eV_per_atom_of_its_element": {"V 3d": 0.66, "Cr 3d": 0.75, "Ru 4d": 0.46, "Al 3p": 0.1}}, "structure": {"cell": {"a": 5.993}, "sites": [["V", "4a", 0, 0, 0], ["Cr", "4c", 0.25, 0.25, 0.25], ["Ru", "4d", 0.75, 0.75, 0.75], ["Al", "4b", 0.5, 0.5, 0.5]], "relaxed_in": "r²SCAN", "starting_structure": "a calculated one from the Open Quantum Materials Database"}, "ground_state": {"method": "r²SCAN", "program": "our DFT code", "energy_above_hull_meV_per_atom": 34, "magnetic_order": "ferrimagnetic"}, "notes_on_the_results": {"notes": ["Within 1.5 eV of the Fermi level the density of states, per eV and atom and averaged over about 0.1 eV, is highest (1.75) at +1.25 eV. Within 1.5 eV of the Fermi level it is lowest (0.21) at −0.70 eV."]}, "run_times": {"this_property": ["Our DFT code, r²SCAN single point with density of states (4 atoms, 10×10×10 k-mesh, 19×19×19 k-mesh for the density of states, spin-polarised): 43 s on 4 vCPUs (AMD EPYC)."]}}